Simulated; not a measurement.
{"series": "Loss of H from ZrHₙCp₄₋ₙ as a radical, in the gas", "what_changes": "the number of H ligands, n", "about": "These values are gathered from the members' own records, and the series may have further members that aren't given here. A pair of members is compared in the methods that have both. The methods disagree on it if two put it in opposite orders, each by more than any stated margin, and it's otherwise too close to tell if one is within that margin. Signs are counted likewise. A percentage is null where the mean size is within the margin. Agreement between methods doesn't show that they're right.", "quantities": [{"quantity": "the reaction's enthalpy at 298 K, in kJ/mol", "methods_and_checks": ["Single points, in Gaussian bases, on PBE0-D3(BJ) structures, with shared vibrational and spin–orbit terms. CCSD(T) is in a triple-zeta basis, with MP2's correction to quadruple zeta. A member may never have been made. The check that follows covers only the members that are marked as within it. On 30 measured transition metals' bond enthalpies (nearly all to F, Cl or methyl, and none of them to Zr or Hf), ωB97M-V is off by a mean of 18 kJ/mol (4.8%), and passes the marks that were set beforehand."], "members": [{"member": "ZrCp2H2", "ωB97M-V": 288.2, "PBE0-D3(BJ)": 276.4, "r²SCAN-D4": 281.4, "ωB97M(2)": 289.6, "CCSD(T)": 291.4}, {"member": "ZrCpH3", "ωB97M-V": 307.3, "PBE0-D3(BJ)": 293.9, "r²SCAN-D4": 298.0, "ωB97M(2)": 306.5, "CCSD(T)": 309.9}, {"member": "ZrH4", "ωB97M-V": 304.5, "PBE0-D3(BJ)": 291.1, "r²SCAN-D4": 295.1, "ωB97M(2)": 300.3, "CCSD(T)": 306.7}], "agreement": {"margin": 4.0, "all methods": {"on_each_member's_sign": {"agree": 3, "disagree": 0}, "on_each_pair's_order": {"agree": 2, "disagree": 0, "too_close_to_tell": 1}}, "PBE0-D3(BJ) against ωB97M-V": {"on_each_member's_sign": {"agree": 3, "disagree": 0}, "on_each_pair's_order": {"agree": 2, "disagree": 0, "too_close_to_tell": 1}, "mean_difference": -12.9, "mean_absolute_difference_as_percent_of_the_mean_size": 4.3, "mean_absolute_difference_in_changes_between_members_as_percent_of_their_mean_size": 8.4}, "r²SCAN-D4 against ωB97M-V": {"on_each_member's_sign": {"agree": 3, "disagree": 0}, "on_each_pair's_order": {"agree": 2, "disagree": 0, "too_close_to_tell": 1}, "mean_difference": -8.5, "mean_absolute_difference_as_percent_of_the_mean_size": 2.8, "mean_absolute_difference_in_changes_between_members_as_percent_of_their_mean_size": 13.6}, "ωB97M(2) against ωB97M-V": {"on_each_member's_sign": {"agree": 3, "disagree": 0}, "on_each_pair's_order": {"agree": 2, "disagree": 0, "too_close_to_tell": 1}, "mean_difference": -1.2, "mean_absolute_difference_as_percent_of_the_mean_size": 0.7, "mean_absolute_difference_in_changes_between_members_as_percent_of_their_mean_size": 29.3}, "CCSD(T) against ωB97M-V": {"on_each_member's_sign": {"agree": 3, "disagree": 0}, "on_each_pair's_order": {"agree": 2, "disagree": 0, "too_close_to_tell": 1}, "mean_difference": 2.67, "mean_absolute_difference_as_percent_of_the_mean_size": 0.9, "mean_absolute_difference_in_changes_between_members_as_percent_of_their_mean_size": 5.2}}}, {"quantity": "the length of the bond that breaks, in Å", "methods_and_checks": ["Relaxed in PBE0-D3(BJ), in the DFT code. On 33 measured gas-phase bond lengths, PBE0-D3(BJ) is off by a mean of 0.009 Å (0.5%), and passes the marks that were set beforehand."], "members": [{"member": "ZrCp2H2", "PBE0-D3(BJ)": 1.861}, {"member": "ZrCpH3", "PBE0-D3(BJ)": 1.865}, {"member": "ZrH4", "PBE0-D3(BJ)": 1.843}]}]}